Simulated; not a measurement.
{"series": "Capture at the (+1/0) level of N_O in bixbyite In₂O₃, alone and with a neighbouring defect", "what_changes": "the neighbour", "about": "These values are gathered from the members' own records, and the series may have further members that aren't given here. A pair of members is compared in the methods that have both. The methods disagree on it if two put it in opposite orders, each by more than any stated margin, and it's otherwise too close to tell if one is within that margin. Signs are counted likewise. A percentage is null where the mean size is within the margin. Agreement between methods doesn't show that they're right.", "quantities": [{"quantity": "the level above the valence band, in eV", "methods_and_checks": ["DFT, in supercells of 120 to 224 sites, with the screened hybrid HSE06, r²SCAN with 1/ε∞ of exact exchange (DD-r²SCAN), the middle-range hybrid HISS and plain r²SCAN. Each has its own band edges and its own curves, along the line between the two charges' minima. A small v is a vacancy. HSE06's levels passed their lab check, missing 55 measured ones, mostly in Si, Ge and GaN, by 0.13 eV on average (10% of the gap), while HISS's and r²SCAN's failed it. HSE06's differences within a host missed by 0.14 eV, nearly their own mean size, its only three in oxides were about 0.4 eV too shallow, and no gate oxide or silicon nitride was checked."], "members": [{"member": "N_O", "note": "+1 is never the stable charge. Its own record has further notes.", "HSE06": 1.46, "DD-r²SCAN": 1.66, "HISS": 1.83, "r²SCAN": 0.54}, {"member": "Mg_In–N_O", "note": "It lies on site 2 of In's 2 kinds (6 O at a mean 2.19 Å in the crystal). 0 is never the stable charge. Its own record has further notes.", "HSE06": 2.44, "DD-r²SCAN": 2.98, "HISS": 3.05, "r²SCAN": 1.63}, {"member": "N_O–Ti_In", "note": "It lies on site 2 of In's 2 kinds (6 O at a mean 2.19 Å in the crystal). +1 is never the stable charge.", "HSE06": 1.58, "DD-r²SCAN": 2.16, "HISS": 2.17, "r²SCAN": 0.91}, {"member": "N_O–Zn_In", "note": "It lies on site 2 of In's 2 kinds (6 O at a mean 2.19 Å in the crystal). 0 is never the stable charge. Its own record has further notes. It's outside the gap in r²SCAN.", "HSE06": 2.45, "DD-r²SCAN": 3.01, "HISS": 3.06, "r²SCAN": 1.67}, {"member": "Ge_In–N_O", "note": "It lies on site 1 of In's 2 kinds (6 O at a mean 2.18 Å in the crystal). +1 is never the stable charge.", "HSE06": 1.56, "DD-r²SCAN": 2.18, "HISS": 2.17, "r²SCAN": 0.91}, {"member": "N_O–Zr_In", "note": "It lies on site 2 of In's 2 kinds (6 O at a mean 2.19 Å in the crystal). +1 is never the stable charge. Its own record has further notes.", "HSE06": 1.43, "DD-r²SCAN": 2.02, "HISS": 2.03, "r²SCAN": 0.78}, {"member": "N_O–Sn_In", "note": "It lies on site 1 of In's 2 kinds (6 O at a mean 2.18 Å in the crystal).", "HSE06": 1.39, "DD-r²SCAN": 1.99, "HISS": 1.99, "r²SCAN": 0.76}, {"member": "Hf_In–N_O", "note": "It lies on site 2 of In's 2 kinds (6 O at a mean 2.19 Å in the crystal). Its own record has further notes.", "HSE06": 1.46, "DD-r²SCAN": 2.06, "HISS": 2.06, "r²SCAN": 0.82}], "agreement": {"margin": 0.03, "all methods": {"on_each_member's_sign": {"agree": 8, "disagree": 0}, "on_each_pair's_order": {"agree": 21, "disagree": 1, "too_close_to_tell": 6}}, "DD-r²SCAN against HSE06": {"on_each_member's_sign": {"agree": 8, "disagree": 0}, "on_each_pair's_order": {"agree": 21, "disagree": 1, "too_close_to_tell": 6}, "mean_difference": 0.536, "mean_absolute_difference_as_percent_of_the_mean_size": 31.2, "mean_absolute_difference_in_changes_between_members_as_percent_of_their_mean_size": 26.1}, "HISS against HSE06": {"on_each_member's_sign": {"agree": 8, "disagree": 0}, "on_each_pair's_order": {"agree": 22, "disagree": 1, "too_close_to_tell": 5}, "mean_difference": 0.574, "mean_absolute_difference_as_percent_of_the_mean_size": 33.3, "mean_absolute_difference_in_changes_between_members_as_percent_of_their_mean_size": 14.0}, "r²SCAN against HSE06": {"on_each_member's_sign": {"agree": 8, "disagree": 0}, "on_each_pair's_order": {"agree": 21, "disagree": 1, "too_close_to_tell": 6}, "mean_difference": -0.719, "mean_absolute_difference_as_percent_of_the_mean_size": 41.8, "mean_absolute_difference_in_changes_between_members_as_percent_of_their_mean_size": 25.4}}}, {"quantity": "the mean of the two charges' relaxation energies, in eV", "methods_and_checks": ["DFT, in supercells of 120 to 224 sites, with the screened hybrid HSE06, r²SCAN with 1/ε∞ of exact exchange (DD-r²SCAN), the middle-range hybrid HISS and plain r²SCAN. Each has its own band edges and its own curves, along the line between the two charges' minima. A small v is a vacancy. These missed their lab check: 20 in HSE06, mostly in GaN, were too large by 0.17 eV on average (53% of their mean), as an offset and not a factor, though changes within a host were good to 28%."], "members": [{"member": "N_O", "note": "+1 is never the stable charge. Its own record has further notes. HSE06's, DD-r²SCAN's, HISS's and r²SCAN's rest on an extended curve.", "HSE06": 2.87, "DD-r²SCAN": 3.05, "HISS": 3.38, "r²SCAN": 2.3}, {"member": "Mg_In–N_O", "note": "It lies on site 2 of In's 2 kinds (6 O at a mean 2.19 Å in the crystal). 0 is never the stable charge. Its own record has further notes. r²SCAN's rests on an extended curve.", "HSE06": 1.3, "DD-r²SCAN": 1.4, "HISS": 1.48, "r²SCAN": 1.14}, {"member": "N_O–Ti_In", "note": "It lies on site 2 of In's 2 kinds (6 O at a mean 2.19 Å in the crystal). +1 is never the stable charge.", "HSE06": 1.06, "DD-r²SCAN": 1.15, "HISS": 1.26, "r²SCAN": 0.88}, {"member": "N_O–Zn_In", "note": "It lies on site 2 of In's 2 kinds (6 O at a mean 2.19 Å in the crystal). 0 is never the stable charge. Its own record has further notes. r²SCAN's rests on an extended curve.", "HSE06": 1.27, "DD-r²SCAN": 1.39, "HISS": 1.52, "r²SCAN": 1.04}, {"member": "Ge_In–N_O", "note": "It lies on site 1 of In's 2 kinds (6 O at a mean 2.18 Å in the crystal). +1 is never the stable charge.", "HSE06": 1.04, "DD-r²SCAN": 1.14, "HISS": 1.25, "r²SCAN": 0.85}, {"member": "N_O–Zr_In", "note": "It lies on site 2 of In's 2 kinds (6 O at a mean 2.19 Å in the crystal). +1 is never the stable charge. Its own record has further notes.", "HSE06": 1.02, "DD-r²SCAN": 1.11, "HISS": 1.22, "r²SCAN": 0.83}, {"member": "N_O–Sn_In", "note": "It lies on site 1 of In's 2 kinds (6 O at a mean 2.18 Å in the crystal).", "HSE06": 1.03, "DD-r²SCAN": 1.13, "HISS": 1.24, "r²SCAN": 0.84}, {"member": "Hf_In–N_O", "note": "It lies on site 2 of In's 2 kinds (6 O at a mean 2.19 Å in the crystal). Its own record has further notes.", "HSE06": 1.02, "DD-r²SCAN": 1.11, "HISS": 1.22, "r²SCAN": 0.83}], "agreement": {"margin": 0.03, "all methods": {"on_each_member's_sign": {"agree": 8, "disagree": 0}, "on_each_pair's_order": {"agree": 19, "disagree": 1, "too_close_to_tell": 8}}, "DD-r²SCAN against HSE06": {"on_each_member's_sign": {"agree": 8, "disagree": 0}, "on_each_pair's_order": {"agree": 19, "disagree": 0, "too_close_to_tell": 9}, "mean_difference": 0.109, "mean_absolute_difference_as_percent_of_the_mean_size": 8.2, "mean_absolute_difference_in_changes_between_members_as_percent_of_their_mean_size": 5.4}, "HISS against HSE06": {"on_each_member's_sign": {"agree": 8, "disagree": 0}, "on_each_pair's_order": {"agree": 19, "disagree": 0, "too_close_to_tell": 9}, "mean_difference": 0.245, "mean_absolute_difference_as_percent_of_the_mean_size": 18.5, "mean_absolute_difference_in_changes_between_members_as_percent_of_their_mean_size": 17.2}, "r²SCAN against HSE06": {"on_each_member's_sign": {"agree": 8, "disagree": 0}, "on_each_pair's_order": {"agree": 19, "disagree": 0, "too_close_to_tell": 9}, "mean_difference": -0.238, "mean_absolute_difference_as_percent_of_the_mean_size": 17.9, "mean_absolute_difference_in_changes_between_members_as_percent_of_their_mean_size": 20.7}}}, {"quantity": "the classical barrier to capturing an electron, in eV, where the level is in the gap and the curves give one under 2.5", "methods_and_checks": ["DFT, in supercells of 120 to 224 sites, with the screened hybrid HSE06, r²SCAN with 1/ε∞ of exact exchange (DD-r²SCAN), the middle-range hybrid HISS and plain r²SCAN. Each has its own band edges and its own curves, along the line between the two charges' minima. A small v is a vacancy. These missed their lab check: half of 16 in HSE06 were 0.12 to 2.3 eV where the measured activation energy is under 0.09, so a high one doesn't show that the real capture is slow."], "members": [{"member": "N_O", "note": "+1 is never the stable charge. Its own record has further notes. DD-r²SCAN's rests on an extended curve."}, {"member": "Mg_In–N_O", "note": "It lies on site 2 of In's 2 kinds (6 O at a mean 2.19 Å in the crystal). 0 is never the stable charge. Its own record has further notes."}, {"member": "N_O–Ti_In", "note": "It lies on site 2 of In's 2 kinds (6 O at a mean 2.19 Å in the crystal). +1 is never the stable charge.", "HSE06": 0.0, "DD-r²SCAN": 0.01, "HISS": 0.0, "r²SCAN": 0.01}, {"member": "N_O–Zn_In", "note": "It lies on site 2 of In's 2 kinds (6 O at a mean 2.19 Å in the crystal). 0 is never the stable charge. Its own record has further notes."}, {"member": "Ge_In–N_O", "note": "It lies on site 1 of In's 2 kinds (6 O at a mean 2.18 Å in the crystal). +1 is never the stable charge.", "HSE06": 0.0, "DD-r²SCAN": 0.0, "HISS": 0.0, "r²SCAN": 0.01}, {"member": "N_O–Zr_In", "note": "It lies on site 2 of In's 2 kinds (6 O at a mean 2.19 Å in the crystal). +1 is never the stable charge. Its own record has further notes.", "HSE06": 0.0, "DD-r²SCAN": 0.02, "HISS": 0.01, "r²SCAN": 0.0}, {"member": "N_O–Sn_In", "note": "It lies on site 1 of In's 2 kinds (6 O at a mean 2.18 Å in the crystal).", "HSE06": 0.0, "DD-r²SCAN": 0.02, "HISS": 0.01, "r²SCAN": 0.0}, {"member": "Hf_In–N_O", "note": "It lies on site 2 of In's 2 kinds (6 O at a mean 2.19 Å in the crystal). Its own record has further notes.", "HSE06": 0.0, "DD-r²SCAN": 0.02, "HISS": 0.01, "r²SCAN": 0.0}]}, {"quantity": "the classical barrier to capturing a hole, in eV, where the level is in the gap and the curves give one under 2.5", "methods_and_checks": ["DFT, in supercells of 120 to 224 sites, with the screened hybrid HSE06, r²SCAN with 1/ε∞ of exact exchange (DD-r²SCAN), the middle-range hybrid HISS and plain r²SCAN. Each has its own band edges and its own curves, along the line between the two charges' minima. A small v is a vacancy. These missed their lab check: half of 16 in HSE06 were 0.12 to 2.3 eV where the measured activation energy is under 0.09, so a high one doesn't show that the real capture is slow."], "members": [{"member": "N_O", "note": "+1 is never the stable charge. Its own record has further notes.", "DD-r²SCAN": 0.09}, {"member": "Mg_In–N_O", "note": "It lies on site 2 of In's 2 kinds (6 O at a mean 2.19 Å in the crystal). 0 is never the stable charge. Its own record has further notes. HSE06's, DD-r²SCAN's, HISS's and r²SCAN's rest on an extended curve.", "r²SCAN": 0.05}, {"member": "N_O–Ti_In", "note": "It lies on site 2 of In's 2 kinds (6 O at a mean 2.19 Å in the crystal). +1 is never the stable charge. DD-r²SCAN's, HISS's and r²SCAN's rest on an extended curve.", "r²SCAN": 0.0}, {"member": "N_O–Zn_In", "note": "It lies on site 2 of In's 2 kinds (6 O at a mean 2.19 Å in the crystal). 0 is never the stable charge. Its own record has further notes. DD-r²SCAN's and HISS's rest on an extended curve."}, {"member": "Ge_In–N_O", "note": "It lies on site 1 of In's 2 kinds (6 O at a mean 2.18 Å in the crystal). +1 is never the stable charge. HISS's and r²SCAN's rest on an extended curve.", "r²SCAN": 0.01}, {"member": "N_O–Zr_In", "note": "It lies on site 2 of In's 2 kinds (6 O at a mean 2.19 Å in the crystal). +1 is never the stable charge. Its own record has further notes. DD-r²SCAN's and r²SCAN's rest on an extended curve.", "r²SCAN": 0.0}, {"member": "N_O–Sn_In", "note": "It lies on site 1 of In's 2 kinds (6 O at a mean 2.18 Å in the crystal). DD-r²SCAN's and r²SCAN's rest on an extended curve.", "HSE06": 0.09, "r²SCAN": 0.0}, {"member": "Hf_In–N_O", "note": "It lies on site 2 of In's 2 kinds (6 O at a mean 2.19 Å in the crystal). Its own record has further notes. r²SCAN's rests on an extended curve.", "r²SCAN": 0.0}]}]}